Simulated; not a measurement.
{"formula": "YRu3B2", "space_group": "P6/mmm", "property": "orbital make-up of the electronic states", "method": {"name": "r²SCAN, with Löwdin's projections of the states", "program": "our DFT code", "known_error": "In our tests on 61 crystals, our DFT code and VASP agreed within 0.05 eV on a centre and 1 point on a share nine times in ten, but another choice of orbitals often changes a share by 10 to 60% of itself, and typically moves a centre by 0.1 eV, or by 0.3 for an early metal's d and 0.7 for a metal's p."}, "notes": ["Our DFT code projects the states on free atoms' orbitals, made orthogonal by Löwdin's method, and our own script averages over energy, so counts and shares are approximate.", "A shell's centre is the mean energy of the middle 80% of its filled states, over all its element's atoms, and its marks are the means around their 10% and 90% points. Its count includes its share of the bonds, so a formally empty shell has one too.", "Energies are from the Fermi level, and states are counted down to −12 eV, or −17 for Y 4d and B 2p. A shell may have gaps between its marks, so its centre is a mean and needn't be a level. Weight in a distant band can pull a mark far out, and the centre too.", "Densities of states are of both spins, and are converged to about 5%, except beside narrow peaks and in dips. Those at the Fermi level are averaged over about 0.1 eV, so beside a steep edge they take in its tail.", "The rest of the states lies in shells that aren't named, such as most elements' outer s, or in no orbital, as between the atoms. Most metals' empty p shells aren't projected on, so their neighbours' counts and shares take in part of that weight.", "The d shell of Y is wide enough to take in part of the neighbours' states, so its weight in the filled states and at the Fermi level can be too high."], "values": {"filled_shells": {"Y 4d": {"electrons_per_atom": 1.9, "centre_eV": -2.33, "lower_mark_eV": -5.8, "upper_mark_eV": -0.6}, "Ru 4d": {"electrons_per_atom": 7.2, "centre_eV": -2.62, "lower_mark_eV": -5.7, "upper_mark_eV": -0.5}, "B 2p": {"electrons_per_atom": 2.4, "centre_eV": -3.86, "lower_mark_eV": -5.9, "upper_mark_eV": -1.3}}, "states_at_the_fermi_level_per_eV_per_atom": 0.6, "mean_states_per_eV_per_atom_in_ranges_from_the_fermi_level": {"−1.5 to 0 eV": 1.01, "−0.3 to 0 eV": 0.69, "0 to 0.3 eV": 0.59, "0 to 1.5 eV": 0.38}, "shares_at_the_fermi_level_percent": {"Ru 4d": 85, "B 2p": 7, "Y 4d": 4, "the rest": 4}, "states_at_the_fermi_level_per_eV_per_atom_of_its_element": {"Y 4d": 0.15, "Ru 4d": 1.01, "B 2p": 0.13}}, "structure": {"cell": {"a": 5.48, "c": 3.015}, "sites": [["Y", "1a", 0, 0, 0], ["Ru", "3g", 0.5, 0, 0.5], ["B", "2c", "1/3", "2/3", 0]], "relaxed_in": "r²SCAN", "starting_structure": "a measured one from the Crystallography Open Database"}, "ground_state": {"method": "r²SCAN", "program": "our DFT code", "energy_above_hull_meV_per_atom": 9, "magnetic_order": "none"}, "notes_on_the_results": {"notes": ["Within 1.5 eV of the Fermi level the density of states, per eV and atom and averaged over about 0.1 eV, is highest (1.38) at −1.10 eV. It stays above half of that from −1.78 to −0.12 eV. Within 1.5 eV of the Fermi level it is lowest (0.22) at +0.75 eV."]}, "run_times": {"this_property": ["Our DFT code, r²SCAN single point with density of states (6 atoms, 768 k-points, 4,312-point k-mesh for the density of states): 20 s on 4 vCPUs (AMD EPYC)."]}}